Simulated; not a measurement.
{"formula": "Ba2FeTeO6", "space_group": "C2/m", "property": "dielectric response", "method": {"name": "r²SCAN+U (U = 2.5 eV on Fe) finite displacements for the vibrations and the Born charges, by forces and Berry phases, and HSE06 perturbation theory for the electronic permittivity, at 0 K, in its magnetic order and averaged over that order's domains", "program": "dft", "known_error": "In our tests of this method on magnetic insulators in which HSE06 gave a value, most of them with a U, the electronic permittivity was typically 5% from the measured one (12 crystals, whose mean errors reached 10%), and the static one typically 7% (15, many measured at room temperature, whose mean errors reached 21%)."}, "notes": ["The indices and the reflectance, at normal incidence, hold well below the gap and above the vibrations, and the polarisability is by Clausius and Mossotti's relation. A single permittivity is a mean over directions, and the single index and the reflectance follow from the mean electronic permittivity. The principal indices are listed lowest first, and the birefringence is their spread.", "Tensors have x along a and y in the plane of a and b, and a Born tensor is that of the atom at its site's listed position, with a row for each direction of the field. An element's sites are numbered in the structure's order.", "The listed frequencies are harmonic, at Γ and transverse, with each degenerate set given once, and a negative one is imaginary. Stability away from Γ wasn't calculated.", "The values leave out spin–orbit coupling.", "The remaining notes are on the crystal's structure and ground state.", "In our tests on oxides, the gap in r²SCAN with a U missed measured ones by 0.5 eV on average, and was about as often too wide as too narrow.", "r²SCAN+U can choose the wrong magnetic order, or give one to a crystal that really has none.", "With a U, an order of the d orbitals can distort a crystal far more than it really does."], "caution": "Some of these results are doubtful; see the notes after them.", "values": {"static_permittivity": null, "electronic_permittivity": 3.93, "ionic_permittivity": null, "refractive_index": 1.98, "principal_refractive_indices": [1.968, 1.987, 1.993], "birefringence": 0.025, "reflectance_below_the_gap": 0.109, "electronic_polarisability_Å3_per_formula_unit": 16.9, "static_permittivity_tensor": null, "electronic_permittivity_tensor": [[3.87, 0, 0.01], [0, 3.95, 0], [0.01, 0, 3.97]], "born_charges_e": [{"site": "Ba1", "mean": 2.77, "tensor": [[2.82, 0, -0.07], [0, 2.78, 0], [-0.1, 0, 2.71]]}, {"site": "Ba2", "mean": 2.81, "tensor": [[2.95, 0, -0.05], [0, 2.73, 0], [-0.05, 0, 2.76]]}, {"site": "Fe", "mean": 2.62, "tensor": [[2.17, 0, -0.2], [0, 3.11, 0], [-0.09, 0, 2.57]]}, {"site": "Te1", "mean": 5.46, "tensor": [[5.13, 0, -0.18], [0, 6.1, 0], [-0.26, 0, 5.14]]}, {"site": "Te2", "mean": 4.96, "tensor": [[4.37, 0, 0.1], [0, 4.93, 0], [0.03, 0, 5.58]]}, {"site": "O1", "mean": -2.14, "tensor": [[-2.41, 0, -0.42], [0, -1.93, 0], [-0.43, 0, -2.08]]}, {"site": "O2", "mean": -2.19, "tensor": [[-2.31, 0, 0.35], [0, -1.89, 0], [0.17, 0, -2.38]]}, {"site": "O3", "mean": -2.42, "tensor": [[-2.1, -0.46, 0.37], [-0.68, -3.09, 0.91], [0.38, 0.53, -2.07]]}, {"site": "O4", "mean": -2.12, "tensor": [[-1.88, 0.19, -0.15], [0.1, -2.07, 0.4], [-0.08, 0.14, -2.4]]}], "infrared_active_frequencies_cm-1": [-88, 74, 89, 101, 111, 117, 119, 131, 150, 157, 199, 223, 232, 236, 251, 290, 290, 310, 344, 350, 370, 384, 386, 440, 552, 595, 603, 636, 646, 720], "permittivity_that_each_adds": null, "other_optical_frequencies_cm-1": [-90, 26, 60, 78, 83, 94, 95, 111, 114, 129, 143, 166, 204, 222, 236, 361, 367, 369, 392, 399, 459, 512, 559, 568, 602, 670, 714], "highest_polar_longitudinal_frequency_cm-1": 740}, "structure": {"cell": {"a": 10.162, "b": 5.891, "c": 10.12, "beta": 108.84}, "sites": [["Ba", "4i", 0.1277, 0, 0.386], ["Ba", "4i", 0.2867, 0, 0.8457], ["Fe", "4i", 0.4003, 0, 0.2103], ["Te", "2a", 0, 0, 0], ["Te", "2d", 0, 0.5, 0.5], ["O", "4i", 0.1833, 0, 0.1348], ["O", "4i", 0.3867, 0, 0.6218], ["O", "8j", 0.0557, 0.2316, 0.893], ["O", "8j", 0.1158, 0.2713, 0.6197]], "relaxed_in": "r²SCAN+U (U = 2.5 eV on Fe)", "starting_structure": "a calculated one from the Alexandria database"}, "ground_state": {"method": "r²SCAN+U", "program": "dft", "energy_above_hull_meV_per_atom": 37, "magnetic_order": "antiferromagnetic"}, "notes_on_the_results": {"notes": ["Perturbation theory here doesn't take r²SCAN with spin, so the electronic permittivity is HSE06's, on the same structure. The field's k-mesh was a little too coarse. So HSE06's response is corrected by half of the change that PBEsol+U shows from that mesh to a converged one, since HSE06's electronic permittivity changed by about that share in our tests. Uncorrected, the mean electronic permittivity is 3.92.", "The static permittivity is too unsure to count as a result. A vibration at Γ is imaginary, at 90i cm⁻¹, so in r²SCAN+U the crystal would distort, unless zero-point motion or heat holds it. The ions' response holds only at a minimum. Moving the atoms along the vibration at 90i cm⁻¹ would lower the space group to P-1. From the electrons and the real vibrations alone, the static permittivity would be 21.6 along b, and from 16.0 to 23.6 in the plane of a and c, with a mean of 20.4. That leaves out a polar vibration that came out imaginary or at zero, so a real crystal's value may be far higher for a field along that vibration's dipole.", "The lowest optical vibration's kinetic energy is 76% O and 21% Fe, and the highest one's 89% O and 11% Te.", "By site, the lowest vibration's kinetic energy is 30% O4, 24% O3, 21% Fe and 21% O1.", "The structure's symmetry forbids piezoelectricity.", "A comparison in PBEsol, with a U of 3.5 eV on Fe, on the crystal relaxed again, gave no result. One of its runs stopped before its end. That relaxation, and any run in PBEsol with phonons or Berry phases, count in this record's times, but not in its values.", "The remaining notes are on the crystal's structure and ground state.", "The crystal's relaxation began in space group R-3m with 20 atoms in the primitive cell, and didn't keep that symmetry."]}, "run_times": {"this_property": ["r²SCAN+U finite-difference Γ-point phonons with their ground state (40 atoms, 36 k-points, spin-polarised): 68 min on 16 vCPUs (Intel Xeon).", "r²SCAN+U single point with Berry-phase polarisation, 61 runs (40 atoms, 45 k-points, spin-polarised): 48 s to 3.0 min each on 16 vCPUs, summing to 2.0 h.", "HSE06 single point (40 atoms, 12 k-points, spin-polarised): 20 min on 16 vCPUs (AMD EPYC).", "HSE06 DFPT permittivity and Born charges with their ground state (40 atoms, 12 k-points, spin-polarised): 91 min on 32 vCPUs (AMD EPYC).", "PBEsol+U single point, 4 runs (40 atoms, spin-polarised): from 17 s (16 k-points) to 51 s (84 k-points) on 16 vCPUs, summing to 2.2 min.", "PBEsol+U search for the lowest filling of the orbitals (40 atoms, 6 k-points, spin-polarised, light settings): 2.0 min on 4 vCPUs (AMD EPYC).", "PBEsol+U single point with band energies, 4 runs (40 atoms, 84 k-points, spin-polarised): from 27 s (bands at 14 k-points) to 1.8 min (bands at 75 k-points) on 16 vCPUs, summing to 4.2 min.", "PBEsol+U DFPT permittivity and Born charges with their ground state (40 atoms, 12 k-points, spin-polarised): 18 min on 16 vCPUs (Intel Xeon).", "PBEsol+U DFPT permittivity and Born charges with their ground state (40 atoms, 36 k-points, 96-point k-mesh for the field's response in a reduced basis, spin-polarised): 19 min on 32 vCPUs (Intel Xeon).", "PBEsol+U relaxation (40 atoms, 16 k-points, spin-polarised, 8 steps): 53 s on 16 vCPUs (AMD EPYC).", "PBEsol+U DFPT Γ-point phonons, permittivity and Born charges with their ground state, unfinished (40 atoms, 36 k-points, spin-polarised): 10 h on 16 vCPUs (Intel Xeon).", "Together these used 281 vCPU-hours."]}}